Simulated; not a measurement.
{"property": "capture of carriers at a defect's level", "host": "monoclinic HfO₂", "formula": "HfO2", "space_group": "P2_1/c", "defect": "C on a site of O next to Nb on a site of Hf", "symbol": "C_O–Nb_Hf", "level": "(+3/+2)", "lies_on": "site 2 of O's 2 kinds (3 Hf at a mean 2.08 Å in the crystal)", "method": "Every value is calculated by DFT, and not measured, in our plane-wave PAW DFT code. Each is under its method's name: the screened hybrid HSE06; DD-r²SCAN, which is r²SCAN with a share of 1/ε∞ = 0.22 of unscreened exact exchange; the middle-range hybrid HISS; or plain r²SCAN, whose gap is too narrow. The cell has 144 sites, on r²SCAN's lattice, with one mean-value k-point and smooth cutoffs centred on 510 eV (HSE06 and HISS) and 540 eV (DD-r²SCAN and r²SCAN). Each charge's start came from a search of many sites, shapes and spins in r²SCAN and HSE06, on an earlier build. HSE06 relaxed those starts. To find two states that a downhill path joins, one charge's structure is then given the other charge and relaxed. Each method relaxed both states at those spins, and followed each along the line through the minima, with closed shells kept unpolarised. Lower electronic states were searched for at both minima's structures, and not at the other points. The points take a looser SCF tolerance than the default, which moved a test's energy by under 0.2 meV. Where the carrier leaves its orbital on the defect, the difference of the two curves is extended as a straight line. Levels have Kumagai and Oba's correction (Phys. Rev. B 89, 195205), and count from that method's own band edges. The ions beyond the cell are added, as a second vibration that a point charge displaces, to the relaxation energies, Huang–Rhys factors, light, barriers and cross-sections. Cross-sections follow Alkauskas, Yan and Van de Walle (Phys. Rev. B 90, 075202), on each method's anharmonic curves. All take HSE06's electron–phonon coupling with the bands within 26 meV of the edge, uncorrected for the cell's charge, and a point charge's Sommerfeld factor at HSE06's harmonic mean mass. That analysis is by our own code. There is no spin–orbit coupling, dispersion term, vibrational entropy or narrowing of the gap by vibrations.", "lab_check": {"result": "This kind missed most of the marks that were set before it was compared with measurements. Only its levels passed. The figures are HSE06's, mostly for Si, Ge and GaN, and no gate oxide or silicon nitride was checked.", "levels": "Passed in HSE06 and DD-r²SCAN, and missed in the other two. 55 of 57 were found, and missed by 0.13 eV on average (10% of the gap), and by up to 0.67. DD-r²SCAN's missed by 0.13, HISS's by 0.18 and r²SCAN's by 0.28. Differences within a host missed by 0.14 eV, which is 90% of their mean size, though those over 0.2 eV had the right sign in 93% of pairs. The only three in oxides (Ga₂O₃ and ZnO) were all about 0.4 eV too shallow (34 to 71% of their depth). HSE06's gaps of GaN and AlN are 8% too narrow, and the other hybrids' 5 to 16% too wide. Oxides' gaps may be further off.", "relaxation_energies": "Missed. 20 were too large by 0.17 eV on average (53% of the measured mean), as an offset and not a factor, and the other hybrids' were larger still. In GaN about 0.07 eV of that comes from how the measured ones are defined. Changes within a host were good to 28%, and those over 0.1 eV had the right sign in 96% of pairs. Ten phonon energies were 37% too low, largely as they leave out the ions beyond the cell.", "light": "Missed. All 16 energies were too low, by 0.45 eV on average (17%; DD-r²SCAN's missed by 12% and HISS's by 11%) and by up to 1.3 in ZnO, though changes over 0.2 eV within a host all had the right sign. Ten widths in GaN were within 11% on average, but their order was unreliable.", "cross_sections": "Missed badly. 30 of 44 got a value. The 16 that release under three times their relaxation energy were off by a median factor of 10, and by up to 10⁵. The other 14 were off by a median factor of about 6,000, and by up to 10¹⁰ or more, nearly all too low, as were all 7 at attractive centres.", "barriers": "Missed. The cross-sections' own had a value for only 11, which missed by 0.02 eV on average, or as much as their size. Of the 16 classical barriers on the curves, 8 were under 0.1 eV, and the rest were 0.12 to 2.3 eV. So a high barrier or a small cross-section here doesn't show that the real capture is slow."}, "known_error": "A random sample, of 69 levels of 25 defects, was repeated in HSE06 in a cell about twice as large, at one k-point. In gaps over 2 eV the levels moved by 0.3% of the gap on average, the relaxation energies by 1.5% of their mean and the barriers by 5% of theirs. In narrower gaps those were 1.3%, 7% and 27%, the last mostly in a few cases. Cross-sections typically moved under twofold, but at worst by over 10⁵ (in Ge). By the later, fuller set of those repeats, about one in nine distances between the minima, and one in seven Huang–Rhys factors, moved by 10% or more. Searching 26 crossings in all coordinates changed their barriers by about 20% of their mean, and lowered 5 by over 0.1 eV. In a small cell, VASP's HSE06 repeated 172 sums of the two relaxation energies to 0.3% of their mean in the wider gaps, and to 0.5% in the narrower. In one more it ended in another electronic state, and was 55% higher. A barrier that rests on an extended curve is rough. Searching 61 defects again, with three times the random moves, found a lower state at 7 of their 183 stable charges (4%).", "definitions": "Q is the mass-weighted distance along the straight line from the higher charge's minimum (x = 0) to the lower's (x = 1). A charge's relaxation energy is its energy at the other's structure above its own minimum. Its phonon energy is from the cell's curvature along Q about that minimum, and its Huang–Rhys factor counts the phonons in its relaxation. A barrier on the curves is the least classical energy at which the two states meet, with the carrier at its band's edge. Tunnelling or a crossing off the line can make a real activation energy far lower, and a repulsive centre's field adds to it. Marcus's is (released − λ)²/4λ, for the mean relaxation energy λ, where the two are within twofold. A capture is inverted if it releases more than the final charge's relaxation energy. Light's energies are vertical ones, between the level and that band's edge. They're given where they lie in the gap and both charges keep the carrier on the defect, and don't show that it glows. A width is at half height, for a Gaussian. It takes one vibration along the line for all those in the cell, and so is narrower than they would give wherever soft and stiff ones both take part. A cross-section is for direct capture by many phonons alone, into one final structure, and is the coefficient over √(3kT/m), with the density-of-states mass. It leaves out capture through excited or hydrogen-like states, other vibrations, Auger capture and light, so a real one can be far larger. The carrier is taken to be in its band, though many oxides trap holes by themselves. A host's atom between the sites, with an empty site beside it, has sometimes just swung aside by about 1 Å, with its bonds whole. A small v is a vacancy.", "notes_with_values_in_HSE06_unless_they_name_another_method": ["In this host HSE06 traps a hole with no defect, about 0.11 eV from its band's edge. So a defect binds one only by as much as its level is deeper than that.", "Some of these results are doubtful; see the notes after them."], "band_gap_eV": {"HSE06": 5.72, "DD-r²SCAN": 6.58, "HISS": 6.58, "r²SCAN": 4.59}, "level_above_valence_band_eV": {"HSE06": 3.39, "DD-r²SCAN": 3.76, "HISS": 3.81, "r²SCAN": 2.71}, "distance_between_the_minima_u½Å": {"HSE06": 1.81, "DD-r²SCAN": 1.82, "HISS": 1.81, "r²SCAN": 1.76}, "longest_move_of_an_atom_Å": {"HSE06": 0.11, "DD-r²SCAN": 0.11, "HISS": 0.11, "r²SCAN": 0.1}, "part_of_each_relaxation_energy_from_ions_beyond_the_cell_eV": 0.28, "states": [{"charge": 3, "net_spin_μB": 0, "structure_in_HSE06": "One C lies between the sites, with 2 O at 1.46 to 1.47 Å, 1 Nb at 2.01 Å and 2 Hf at 2.39 to 2.77 Å. One Nb lies 0.40 Å from a 7-fold site of Hf, with 6 O at 1.95 to 2.27 Å and 1 C at 2.01 Å. A 3-fold site of O is empty, 1.01 Å from the C and 2.33 Å from the Nb. Those two atoms are 2.01 Å apart.", "relaxation_energy_eV": {"HSE06": 0.96, "DD-r²SCAN": 0.99, "HISS": 1.01, "r²SCAN": 0.9}, "phonon_energy_meV": {"HSE06": 42, "DD-r²SCAN": 43, "HISS": 44, "r²SCAN": 42}, "Huang_Rhys_factor": {"HSE06": 19.0, "DD-r²SCAN": 20.0, "HISS": 20.0, "r²SCAN": 18.0}}, {"charge": 2, "net_spin_μB": 1, "structure_in_HSE06": "One C lies between the sites, with 2 O at 1.47 to 1.50 Å, 1 Nb at 2.00 Å and 2 Hf at 2.36 to 2.76 Å. One Nb lies 0.35 Å from a 7-fold site of Hf, with 1 C at 2.00 Å and 6 O at 2.03 to 2.24 Å. Those two atoms are 2.00 Å apart.", "relaxation_energy_eV": {"HSE06": 0.96, "DD-r²SCAN": 0.99, "HISS": 1.02, "r²SCAN": 0.89}, "phonon_energy_meV": {"HSE06": 41, "DD-r²SCAN": 42, "HISS": 43, "r²SCAN": 40}, "Huang_Rhys_factor": {"HSE06": 20.0, "DD-r²SCAN": 20.0, "HISS": 21.0, "r²SCAN": 19.0}}], "electron_capture": {"reaction": "C_O–Nb_Hf(+3) + e⁻ → C_O–Nb_Hf(+2)", "centre": "attractive", "energy_released_eV": {"HSE06": 2.33, "DD-r²SCAN": 2.82, "HISS": 2.77, "r²SCAN": 1.88}, "barrier_rests_on_an_extended_curve_in": "r²SCAN", "Marcus's_barrier_eV": {"HSE06": 0.49, "DD-r²SCAN": 0.85, "HISS": 0.76, "r²SCAN": 0.27}, "emitted_light_eV": {"HSE06": 1.37, "DD-r²SCAN": 1.83, "HISS": 1.75, "r²SCAN": 0.98}, "its_width_at_0_K_eV": {"HSE06": 0.53, "DD-r²SCAN": 0.54, "HISS": 0.56, "r²SCAN": 0.51}, "absorbed_light_that_frees_the_carrier_eV": {"HSE06": 3.28, "DD-r²SCAN": 3.81, "HISS": 3.78, "r²SCAN": 2.78}, "doubts_on_the_cross_section": "An attractive centre often captures much faster through its hydrogen-like states.", "direct_multiphonon_cross_section_at_300_K_cm²": {"HSE06": 7.7e-19, "DD-r²SCAN": 1.1e-21, "HISS": 6.7e-21, "r²SCAN": 5.7e-17}, "its_range_among_the_hybrids_in_decades": 2.8, "in_HSE06": {"coupling_eV_per_u½Å": 0.0099, "coupling_taken_at": "C_O–Nb_Hf(+2)", "Sommerfeld_factor_at_300_K": 31.0, "coefficient_at_300_K_cm³_per_s": 7.2e-12, "cross_section_cm²": {"150 K": 3.5e-19, "450 K": 2.7e-18}, "its_activation_energy_near_300_K_eV": 0.06}}, "hole_capture": {"reaction": "C_O–Nb_Hf(+2) + h⁺ → C_O–Nb_Hf(+3)", "centre": "repulsive", "energy_released_eV": {"HSE06": 3.39, "DD-r²SCAN": 3.76, "HISS": 3.81, "r²SCAN": 2.71}, "Marcus's_barrier_eV": {"HSE06": 1.55, "DD-r²SCAN": 1.94, "HISS": 1.92, "r²SCAN": 0.91}, "emitted_light_eV": {"HSE06": 2.44, "DD-r²SCAN": 2.77, "HISS": 2.79, "r²SCAN": 1.81}, "its_width_at_0_K_eV": {"HSE06": 0.53, "DD-r²SCAN": 0.54, "HISS": 0.55, "r²SCAN": 0.52}, "absorbed_light_that_frees_the_carrier_eV": {"HSE06": 4.35, "DD-r²SCAN": 4.75, "HISS": 4.82, "r²SCAN": 3.6}, "doubts_on_the_cross_section": "In HSE06 the capture releases over three times its relaxation energy, where one vibration gives far too little, and other routes usually take over. A point charge overstates the repulsion of so heavy or weakly screened a carrier.", "direct_multiphonon_cross_section_at_300_K_cm²": {"HSE06": "under 1e-24", "DD-r²SCAN": "under 1e-24", "HISS": "under 1e-24", "r²SCAN": "under 1e-24"}, "in_HSE06": {"coupling_eV_per_u½Å": 0.0038, "coupling_taken_at": "C_O–Nb_Hf(+3)", "Sommerfeld_factor_at_300_K": 6.9e-06}}, "agreement_between_methods": {"the_level_lies": {"in the gap's upper half": "HSE06, DD-r²SCAN, HISS and r²SCAN"}, "the_lower_barrier_on_the_curves_is": {"the electron's": "HSE06, DD-r²SCAN, HISS and r²SCAN"}, "the_electron's_capture_is": {"inverted": "HSE06, DD-r²SCAN, HISS and r²SCAN"}, "the_hole's_capture_is": {"inverted": "HSE06, DD-r²SCAN, HISS and r²SCAN"}, "range_of_λ_among_the_hybrids_as_percent_of_its_mean": 6}, "atoms_in_HSE06": {"orbital_that_takes_the_carrier": "By Löwdin's projections at x = 0.5 and one k-point, which can make like atoms differ, it has 78% on Nb1 (mostly d), and 1% on the half of the atoms that is furthest from the defect.", "bonds_and_near_distances_that_change_most_Å_from_+3_to_+2": ["O5–Hf4 2.406 → 2.301", "O4–Nb1 1.976 → 2.078", "O5–Nb1 2.030 → 2.130", "O3–Nb1 1.950 → 2.033", "Hf3–O1 2.338 → 2.257", "Hf5–O1 2.546 → 2.465"], "columns": "atom | place at x = 0, in Å from the defect's middle | move to x = 1, in Å | moments at x = 0 and 1, in μB | Bader charges likewise", "nearest_atoms": ["C1 | 0.65 0.12 0.30 | 0.06 -0.01 -0.04 | 0.00 0.00 | 0.15 0.06", "Nb1 | -1.10 -0.86 0.18 | 0.05 0.03 0.00 | 0.00 0.78 | 2.65 2.27", "O1 | 0.94 -1.31 0.29 | 0.10 -0.01 0.03 | 0.00 0.01 | -1.21 -1.23", "O2 | 0.21 0.17 1.71 | 0.03 0.03 -0.02 | 0.00 0.01 | -1.23 -1.23", "O3 | -1.43 -2.23 -1.17 | -0.03 -0.02 -0.05 | 0.00 0.03 | -1.34 -1.37", "O4 | -2.31 0.33 1.19 | -0.06 0.03 0.06 | 0.00 0.04 | -1.34 -1.38", "O5 | -1.75 -2.28 1.48 | -0.07 -0.07 -0.01 | 0.00 0.03 | -1.36 -1.39", "O6 | -1.76 0.28 -1.37 | -0.06 0.01 -0.04 | 0.00 0.03 | -1.37 -1.39", "Hf1 | 2.27 1.82 -0.13 | 0.00 0.00 0.00 | 0.00 0.00 | 2.72 2.71", "Hf2 | -0.33 1.45 -2.46 | -0.01 -0.02 0.01 | 0.00 0.01 | 2.76 2.76", "O7 | 1.39 2.40 -1.98 | 0.00 -0.01 0.00 | 0.00 0.00 | -1.37 -1.37", "O8 | 2.94 0.36 1.26 | 0.03 0.01 0.00 | 0.00 0.00 | -1.38 -1.38", "O9 | 0.86 -0.12 -3.02 | 0.01 0.00 -0.01 | 0.00 0.00 | -1.36 -1.36", "O10 | 0.96 3.22 0.56 | 0.00 0.01 0.00 | 0.00 0.00 | -1.35 -1.36", "Hf3 | 1.83 -1.17 2.45 | -0.01 0.01 -0.01 | 0.00 0.00 | 2.77 2.76", "Hf4 | -3.01 -3.44 -0.21 | 0.02 0.03 0.01 | 0.00 0.01 | 2.77 2.77", "Hf5 | 2.24 -3.43 -0.28 | -0.01 0.03 0.01 | 0.00 0.00 | 2.78 2.78"]}, "curves_in_HSE06": {"columns": "x | Q in u½Å | the cell's energy in eV above its own minimum, of C_O–Nb_Hf(+3) | of C_O–Nb_Hf(+2). Brackets mark a point that the curve leaves out, as one charge's electrons are changing their state there or before it, and a dash one that wasn't obtained.", "points": ["-1.85 | -3.34 | 2.609 | –", "-1.37 | -2.48 | 1.409 | (3.317)", "-0.91 | -1.65 | 0.608 | 2.455", "-0.45 | -0.81 | 0.145 | 1.421", "0.00 | 0.00 | 0.000 | 0.672", "0.25 | 0.45 | 0.043 | 0.376", "0.50 | 0.91 | 0.172 | 0.166", "0.75 | 1.36 | 0.382 | 0.041", "1.00 | 1.81 | 0.672 | 0.000", "1.46 | 2.64 | 1.403 | 0.137", "1.96 | 3.55 | 2.485 | 0.596", "2.48 | 4.49 | 3.891 | 1.395", "3.03 | 5.49 | 5.685 | 2.595"]}, "host_crystal": {"primitive_cell_Å": ["5.1136 0.0000 -0.0068", "0.0000 5.1816 0.0000", "-0.8647 0.0000 5.2237"], "supercell_matrix": [[-1, 2, -1], [1, 2, 1], [2, -1, -1]], "nearest_image_Å": 12.4, "means_over_directions_in_r²SCAN": {"optical_permittivity": 4.55, "static_permittivity": 17.6, "mean_longitudinal_optical_phonon_meV": 83}, "masses_of_one_band_and_valley_in_HSE06": {"electron": {"density_of_states": 1.6, "harmonic_mean": 1.3}, "hole": {"density_of_states": 3.1, "harmonic_mean": 2.7}}}, "notes_on_the_results": {"notes_with_values_in_HSE06_unless_they_name_another_method": ["In C_O–Nb_Hf(+3), C has left its site.", "This C_O–Nb_Hf(+2) lies 0.83 eV above the lowest that was found at that charge, and so is metastable. The level between the two charges' lowest states is at 2.56 eV from the valence band's edge."]}, "run_times": ["HSE06 relaxation and search for lower electronic states in our DFT code, 4 runs (144 atoms): 32 to 41 s each on one H100.", "HSE06 in our DFT code: both charges' relaxations, the points of both curves, and the searches for lower electronic states (144 atoms): 277 s on one H100.", "HSE06 relaxation of the perfect supercell, and band edges in the primitive cell, in our DFT code (144 atoms): 19 s on one H200.", "HSE06 electron–phonon couplings with the band edges in our DFT code (144 atoms): 171 s on one H100.", "DD-r²SCAN in our DFT code: both charges' relaxations, the points of both curves, and the searches for lower electronic states (144 atoms): 315 s on one H100.", "DD-r²SCAN relaxation of the perfect supercell, and band edges in the primitive cell, in our DFT code (144 atoms): 17 s on one H200.", "HISS in our DFT code: both charges' relaxations, the points of both curves, and the searches for lower electronic states (144 atoms): 310 s on one H100.", "HISS relaxation of the perfect supercell, and band edges in the primitive cell, in our DFT code (144 atoms): 49 s on one H200.", "r²SCAN in our DFT code: both charges' relaxations, the points of both curves, and the searches for lower electronic states (144 atoms): 1,164 s on 32 vCPUs (AMD EPYC 9755).", "r²SCAN relaxation of the perfect supercell, and band edges in the primitive cell, in our DFT code (144 atoms): 20 s on 32 vCPUs (AMD EPYC)."]}